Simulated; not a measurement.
{"formula": "BaTiO3", "space_group": "R3m", "property": "point defect", "of": {"defect": "Ru on Ti's site"}, "method": {"name": "HSE06 supercell at one k-point, with the atoms relaxed from where r²SCAN left them after a search in PBEsol, and corrected for its size, with r²SCAN's changes of energy in a larger supercell of 130 atoms", "program": "VASP 6.6.1, with our DFT code for the band gap and the permittivities, and pydefect 0.10.1 for the correction", "known_error": "Twelve levels of V to Ni in five semiconductors, none an oxide or halide, lay 0.2 eV too near the valence band on average and up to 0.75; those tests had no larger supercell, no relaxation in the hybrid and no 4d or 5d guest. This method failed a later check on impurities of many sorts, though it would have passed without the cases in Ge. It missed 11 of 52 measured levels, and we allowed at most a fifth. With each missed one put at a band edge, it was off by 17% of the gap on average, and a guess of mid-gap by 24%. That leaves out 54 more, which it hadn't settled or hadn't been run for. Of the 33 in hosts other than Ge it missed 2, and was off by 9%, against that guess's 24%."}, "notes": ["Charges from +4 to −4 were calculated, in a supercell of 60 atoms whose images lie 9.8 Å apart. There, at one mean-value k-point, away from Γ, VASP relaxed 49 defect structures with PBEsol, and then, with r²SCAN, the best at each charge that the defect held. A relaxation stops, often at its first step in the second functional, once it is predicted to gain under 4 meV more in the first or 8 meV in the second, and that gain is counted. One that runs out of steps may have up to 50 meV left. The size correction (after Kumagai and Oba) uses a static permittivity of 24 to 46 by axis.", "Each charge's spin was chosen at a k-point that splits degenerate levels, and in PBEsol unless another came close there, so a higher one may be the true one. Only the nearest neighbours are listed, so longer bonds may be left out.", "In such a compound of Ti, HSE06's gap may be too wide as well as too narrow, and the levels' depths err with it.", "The remaining notes are on the crystal's structure and ground state.", "The gap in r²SCAN is typically 20 to 30% too narrow, by our tests."], "caution": "Some of these results are doubtful; see the notes after them.", "values": {"host_band_gap_eV": 4.2, "stable_charges": [3, 2, 1, 0, -1, -2], "transition_levels": [{"charges": "+3/+2", "above_valence_band_eV": 0.25, "below_conduction_band_eV": 3.95}, {"charges": "+2/+1", "above_valence_band_eV": 0.59, "below_conduction_band_eV": 3.62}, {"charges": "+1/0", "above_valence_band_eV": 1.97, "below_conduction_band_eV": 2.23}, {"charges": "0/-1", "above_valence_band_eV": 2.37, "below_conduction_band_eV": 1.83}, {"charges": "-1/-2", "above_valence_band_eV": 2.76, "below_conduction_band_eV": 1.44}], "capture_of_a_carrier": {"charge_before": 1, "captures": "electron", "zero_phonon_line_eV": 2.23, "relaxation_energy_eV": 0.87, "mean_phonon_energy_meV": 72, "huang_rhys_factor": 12.2, "classical_barrier_to_nonradiative_capture_eV": 0.53, "emission_peak_if_radiative_eV": 1.36, "emission_width_at_300_K_eV": 0.63}}, "structure": {"cell": {"a": 5.68, "c": 6.994}, "sites": [["Ba", "3a", 0, 0, 0], ["Ti", "3a", 0, 0, 0.4865], ["O", "9b", 0.1635, 0.8365, 0.3496]], "relaxed_in": "r²SCAN", "starting_structure": "a measured one from the Crystallography Open Database"}, "ground_state": {"method": "r²SCAN", "program": "our DFT code", "energy_above_hull_meV_per_atom": 0, "magnetic_order": "none"}, "notes_on_the_results": {"notes": ["VASP then relaxed the perfect cell and seven of the defect's structures in HSE06, on the same lattice. The perfect cell's atoms moved by up to 0.03 Å, which gained 0.13 eV, and the defect's structures were given the same moves beforehand. The valence-band top is the perfect cell's highest level, moved by r²SCAN's step from its k-point to the true top. The gap of 4.20 eV is HSE06's by our DFT code on r²SCAN's structure, plus the 0.24 eV by which relaxing widened it at the cell's k-point.", "With r²SCAN, VASP also relaxed the states that are stable or nearly so in a larger supercell, of 130 atoms whose images lie 12.7 Å apart, and corrected them likewise. That changed their energies by +0.64 eV at +4, +0.44 eV at +3, +0.15 eV at +2, +0.06 eV at +1, +0.01 eV at 0, +0.03 eV at −1 and +0.09 eV at −2. HSE06 wasn't run in that cell, and its energies at those charges are given the same changes. A still larger cell might move a level by up to as much again, either way.", "As the Fermi level rises through the gap, the defect's charge goes from +3 to +2, then +1, then 0, then −1, then −2. (+3/+2) lies 0.25 eV above the valence-band top and 3.95 eV below the conduction-band bottom. (+2/+1) lies 0.59 eV above the valence-band top and 3.62 eV below the conduction-band bottom. (+1/0) lies 1.97 eV above the valence-band top and 2.23 eV below the conduction-band bottom. (0/−1) lies 2.37 eV above the valence-band top and 1.83 eV below the conduction-band bottom. (−1/−2) lies 2.76 eV above the valence-band top and 1.44 eV below the conduction-band bottom.", "Counting from the valence-band top, the study from r²SCAN's energies, in HSE06's gap of 3.96 eV on r²SCAN's structure, has (+4/+3) at 0.46 eV; (+3/+2) at 0.69 eV; (+2/+1) at 0.89 eV; (+1/0) at 2.19 eV; (0/−1) at 2.48 eV; (−1/−2) at 2.65 eV.", "At a charge of −2, it has 6 O at 2.12 Å, where Ti had 6 O at 1.84 to 2.20 Å. At a charge of −1, with one unpaired electron and 82% of the atoms' spin on one Ru, it has 6 O at 2.04 to 2.12 Å, where Ti had 6 O at 1.84 to 2.20 Å, and lies 0.3 Å off the site. At a charge of 0, with two unpaired electrons and 77% of the atoms' spin on one Ru, it has 6 O at 1.89 to 2.09 Å, where Ti had 6 O at 1.84 to 2.20 Å. At a charge of +1, with three unpaired electrons and 71% of the atoms' spin on one Ru, it has 6 O at 1.90 to 2.05 Å, where Ti had 6 O at 1.84 to 2.20 Å. At a charge of +2, with two unpaired electrons and 68% of the atoms' spin on one Ru, it has 6 O at 1.85 to 2.09 Å, where Ti had 6 O at 1.84 to 2.20 Å.", "The defect's own relaxation in HSE06 gained 0.20 eV at +4, 0.14 eV at +3, 0.13 eV at +2, 0.06 eV at +1, 0.04 eV at 0, 0.38 eV at −1 and 0.15 eV at −2.", "At a charge of +1 the defect can capture an electron from the conduction-band bottom, which frees 2.23 eV. The atoms then move, by 1.5 amu^½ Å in mass-weighted distance, and give 0.87 eV to phonons, so the emission peaks at 1.36 eV. Of that relaxation, 0.33 eV is the correction for the cell's size, mostly for the ions' polarisation beyond it. The motion and its forces are only those within the cell. By the forces that set off that motion, the phonons' mean energy is 72 meV, and so the Huang–Rhys factor is 12. That makes the band 0.59 eV wide at half its height in the cold, and 0.63 eV at 300 K. The two states' parabolas cross 0.53 eV up, which is the classical barrier to capture without light. Any error in HSE06's gap passes into these energies. Stiff modes rule the phonons' mean energy, so the Huang–Rhys factor is a lower bound. This isn't the light of a transition within Ru's own d or f shells, which wasn't calculated. In our one test, HSE06 put the emission of C in GaN 0.6 eV too low.", "Where Ru has a partly filled d or f shell, its levels are less sure, since its starting structures and spins come from semilocal functionals, and a hybrid too can misplace such a shell. That near the valence-band top, and at so high a charge, (+3/+2) may not lie in the gap at all, given the error of the correction for the cell's size.", "The functionals r²SCAN and HSE06 agree that this defect can turn positive (a donor level) or negative (an acceptor level), but not on its charges: in r²SCAN it is stable at a charge of +4, +3, +2, +1, 0, −1 and −2; in HSE06 at +3, +2, +1, 0, −1 and −2. A level counts here however deep it is, and needn't dope the crystal. The defect has no settled list of charges in DD-RSH-CAM. Of the levels that can be compared, (+3/+2) differs most: r²SCAN and HSE06 put it 17% and 6% of the way up their gaps, and differ by 11% of the gap. Levels that aren't settled in DD-RSH-CAM are left out of this comparison, and the functionals may differ more on those. These results aren't independent: each hybrid starts from r²SCAN's structures and spins and tries no other charge, and r²SCAN takes HSE06's band edges."]}, "run_times": {"this_property": ["Our DFT code, r²SCAN single point, 2 runs (5 atoms): 6 s (128 k-points) and 8 s (9×9×9 k-mesh) on 4 vCPUs (AMD EPYC).", "Our DFT code, HSE06 single point with band energies (5 atoms, 128 k-points, bands at 2 k-points): 14 s on 16 vCPUs (AMD EPYC).", "Our DFT code, r²SCAN single point with band energies (5 atoms, 250 k-points, bands at 4 k-points): 6 s on 4 vCPUs (AMD EPYC).", "Our DFT code, r²SCAN DFPT Γ-point phonons, permittivity and Born charges with their ground state (5 atoms, 128 k-points, further k-points of its own for the field's response): 19 s on 4 vCPUs (AMD EPYC).", "pydefect, finite-size charge corrections, 59 runs: 2 to 4 s each on 4 vCPUs, summing to 2.4 min.", "Its runs, timed or not, include those on the perfect crystal, and the semilocal search for the defect's structures."]}}